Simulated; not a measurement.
{"what": "the O 1s and Al 2p XPS lines at a defect", "defect": "interstitial H", "place": "3.7 Å into the amorphous Al₂O₃ from interface 1, the Ga face, (0001), of GaN under Al₂O₃", "stack": "Al₂O₃ on GaN(0001)", "series": ["XPS lines: interstitial H in a stack of Al₂O₃ on GaN(0001), by its depth at interface 1, the Ga face, (0001), of GaN under Al₂O₃"], "model": "The clean cell has 285 atoms and is 11.5 × 11.5 Å in the plane. It repeats 13 Å of GaN and 11 Å of amorphous Al₂O₃, with no vacuum. The cell is a periodic stack of 13 Å of GaN(0001), at its own r²SCAN lattice in the plane, and 11 Å of amorphous Al₂O₃, of about 3.2 g/cm³. The channel's two faces have 14 Ga–O, 12 N–Al, 3 N–H and 1 Ga–H bonds. The film has just enough oxygen to close every shell. The learned potentials NEP89 and PET-MAD melted the film and cooled it over about 110 ps, with restraints that kept the faces' chosen bonds, the layers and a small dipole, and hindered its crystallising. It was chosen from several such quenches for a clean gap and a weak field in the channel, in r²SCAN. r²SCAN made and undid 24 defects in it, to let it settle, and relaxed its atoms and its period. A real interface has many local structures, and this is only one model. The disorder of so small a cell leaves a built-in field of about 0.9 V/nm in the film, in HSE06, which shifts its levels with depth. The Al₂O₃ has partly ordered, following the crystal, with its O in five planes, so it is no true glass, though its band edges are taken as the glass's.", "method": "XPS binding energies by ΔSCF in VASP 6.6.1, with plane waves to 420 eV and PAW potentials, in the screened hybrid HSE06, the meta-GGA r²SCAN and the GGA PBEsol, each self-consistent. A binding energy is the total energy with one core electron taken from one atom, less the ground state's, with the atoms held. The valence electrons relax about the hole. The hole is spherical and has no spin, and the other core electrons are frozen, so there are no multiplets, spin–orbit splittings, satellites or widths. The structures were relaxed beforehand in our DFT code's HSE06. The runs have the one k-point (¼, ¼, ¼). The electron leaves the cell, and the hole's periodic images are removed by this study's own solution of Komsa and Pasquarello's model, with the layers' calculated optical permittivities. That leaves a lone hole at its nearest interface, with the thick layer on each side going on for ever, and with any layer of under 8.5 Å between them as it is. No layer has free carriers. The defect has the lowest form that a search found near its site, from starts that were built by rule or proposed by learned potentials. It's named as it was built, and its bonds show what it became. Only a few of the added and near atoms have a hole. Most near ones were picked for a bond to an added atom or for the largest change of their potential in our DFT code, so they aren't typical. Each charge has the spin that a search for lower electronic states found in our DFT code, and keeps it with the hole. Of the charges that stayed at the defect, those given are up to three that HSE06 has lowest as the Fermi level crosses the gap of GaN, with the one at its top, and the neutral one of a bare O vacancy. None under −4 was tried, and those over +4 only for some impurities and added protons. The defect's own images are removed by that model too, with static permittivities, and its cell is lined up with the clean stack at the far atoms. The PAW files are Al_GW, Ga_d, H, N and O. VASP's warning from BRMIX comes once, as a charged cell's run starts from neutral atoms' densities, and is harmless there. Where mixing didn't settle, a run went on by direct minimisation, and any error from FEXCP is that first try's.", "known_errors": "Against measurements, this study's HSE06 values (r²SCAN's at metals) were off on average by 0.32 eV (28.4%) in 55 shifts of atoms at interfaces or defects (with the right sign in 50 of the 51 of 0.3 eV or more), 0.33 eV (12.1%) in 16 shifts between layers (with the right sign in 16 of the 16 of 0.3 eV or more) and 0.42 eV (42% of a typical shift of 1 eV) in 38 lines counted from another element's or from a metal's Fermi level. Our marks are 25% with nine right signs in ten for each of the first two groups, and 0.5 eV for the third. By those, the first misses. Without GeO₂'s values, whose miss led us to change Ge's PAW file, the first group was 0.29 eV (26.6%) off, and the first misses. 49 more measured values have no calculated one. A measured peak's assignment to a bonding is itself often inferred, and some were measured on another shell, as Ga's and Ge's 3d. Of the shifts in the first two groups, O's 12 were 0.50 eV (32.1%) off. As a test of the frozen core, HSE06's shifts between gas molecules were set against all-electron ΔSCF in PySCF: O 1s was, on average over 15 shifts, 0.02 eV (1%) off; Al 2p was, on average over 2 shifts, 0.15 eV (12%) off. In r²SCAN, a cell of twice the area moved six shifts in three clean stacks by up to 0.04 eV (4% of a shift of 1 eV), and a 4 × 4 mesh of k-points by up to 0.01. A shift between two layers includes this model's interface dipole. Its error can only be judged from the band offsets, which have the functional's own error too. In our DFT code's HSE06 its barrier for holes from GaN into amorphous Al₂O₃, at its (0001) face, is 0.65 eV (60%) under the median of 5 laboratories' measurements, which span 1.4 eV. In our DFT code's HSE06 its barrier for holes from GaN into amorphous Al₂O₃, at its (000-1) face, is 0.56 eV (28%) under one laboratory's measurement. Over this study's defects the size checks average 0.02, 0.03 and 0.07 eV at charges 0, ±1 and ±2 (about 9, 3 and 6% of the initial-state changes), though far-reaching forms have none. At ±3 and ±4, where few have one, the correction for the defect's images averages 0.4 eV (25%). No higher charge has one, so those are the least sure. ", "notes": ["With the defect in charge −1, 4 bonds beyond the defect's own atoms have formed or broken, so the changes include a rearrangement of the stack."], "conventions": "A shift is positive where the binding energy is higher, and counts from a layer's mean line in the clean stack: O 1s and Al 2p from that of the amorphous Al₂O₃. A mean line is that of the layer's regular inner atoms, with their mean initial state and the mean screening of up to three of them. A shift's initial-state part is that of the core's Kohn–Sham level in the ground state, and its final-state part is the rest, which comes from how the hole is screened. Each binding energy is calculated as a difference from the same line in a gas, and put on an absolute scale by the measured O 1s at 539.9 eV in H₂O (as given in Huang, J. Chem. Theory Comput., 20, 7990, 2024) and Al 2p at 79.33 eV in Al(C₅H₇O₂)₃ (as given in Schaaf, Lawrence Berkeley Laboratory preprint LBL-4176, 1975, on an old scale that is probably about 0.2 eV low). A shift uses no measured value. The valence edge of GaN is its bulk's, at the layer's middle in the clean stack, in each functional's own bands, and a crystal's includes spin–orbit coupling. Its distance from this cell's last filled level is our DFT code's, with r²SCAN's for PBEsol. A measurement from the Fermi level is higher by that level's height over the edge. An IAO charge is an atom's charge in our DFT code's intrinsic atomic orbitals, in HSE06, without the hole. Atoms keep their numbers in the clean stack. A depth counts from the plane that divides two layers, which an interface's own atoms can lie on either side of. Interface 1 is the Ga face, (0001), of GaN under Al₂O₃. Interface 2 is the N face, (000-1), of GaN under Al₂O₃. Added atoms follow the last. A change is an atom's binding energy with the defect, less its own in the clean stack. Places in Å count from the defect's centre, with z across the layers. A size check is what a cell of twice the area, relaxed again, would add to a line's initial-state part, going by the potential at that atom in our DFT code's HSE06. The values don't include it.", "mean_lines_of_the_clean_stack": [{"line": "Al 2p", "layer": "amorphous Al₂O₃", "inner_atoms": 27, "of_which_a_hole_counts_in_the_mean": 3, "shift_eV": "the zero", "Al 2p binding energy from the valence edge of GaN, eV": {"HSE06": 72.97, "r²SCAN": 73.52, "PBEsol": 73.71}, "standard_deviation_of_their_initial_state_shifts_in_PBEsol_eV": 0.35, "slope_of_the_layer's_initial_state_shifts_along_z_in_PBEsol_eV_per_nm": 0.7, "part of the line that is screening by the other layers, in the continuum model, eV": -0.1}, {"line": "O 1s", "layer": "amorphous Al₂O₃", "inner_atoms": 40, "of_which_a_hole_counts_in_the_mean": 3, "shift_eV": "the zero", "O 1s binding energy from the valence edge of GaN, eV": {"HSE06": 529.45, "r²SCAN": 530.07, "PBEsol": 530.33}, "standard_deviation_of_their_initial_state_shifts_in_PBEsol_eV": 0.4, "slope_of_the_layer's_initial_state_shifts_along_z_in_PBEsol_eV_per_nm": 0.7, "part of the line that is screening by the other layers, in the continuum model, eV": -0.1}], "the_same_atoms_in_the_clean_stack": [{"atom": "O278", "place": "2.9 Å into the amorphous Al₂O₃ from interface 1", "bonds_angstrom": {"Al218": 1.718, "Al228": 1.8, "Al200": 1.88}, "bond_angles_degrees": [97, 126, 133], "iao_charge": -0.91, "O 1s shift, eV": {"HSE06": -0.64, "r²SCAN": -0.63, "PBEsol": -0.61}, "parts_of_PBEsol's_shift_eV": {"initial_state": -0.62, "final_state": 0.01}}, {"atom": "Al178", "place": "4.8 Å into the amorphous Al₂O₃ from interface 1", "bonds_angstrom": {"O197": 1.758, "O170": 1.785, "O207": 1.836, "O281": 1.85}, "iao_charge": 1.37, "Al 2p shift, eV": {"HSE06": 0.4, "r²SCAN": 0.38, "PBEsol": 0.37}, "parts_of_PBEsol's_shift_eV": {"initial_state": 0.33, "final_state": 0.04}}, {"atom": "Al218", "place": "4.6 Å into the amorphous Al₂O₃ from interface 1", "bonds_angstrom": {"O278": 1.718, "O207": 1.767, "O274": 1.786, "O175": 1.809}, "iao_charge": 1.36, "Al 2p shift, eV": {"HSE06": -0.25, "r²SCAN": -0.26, "PBEsol": -0.22}, "parts_of_PBEsol's_shift_eV": {"initial_state": -0.29, "final_state": 0.07}}], "with_the_defect": [{"charge": "+1", "net_spin_moment_mu_B": 0, "Fermi levels at which our DFT code's HSE06 has it lowest of the charges that stayed at the defect, in eV over the valence edge of GaN where that layer comes nearest, in a gap of 3.21 eV": [0.0, 2.78], "place": "2.6 Å into the amorphous Al₂O₃ from interface 1", "new_bonds_angstrom": {"O155–Al228": 1.93, "O278–H286": 0.97}, "broken_bonds_angstrom": {"Al228–O278": 2.35}, "atoms_with_a_hole": [{"atom": "O278", "which": "bonded to the added H", "place": "2.9 Å into the amorphous Al₂O₃ from interface 1", "bonds_angstrom": {"H286": 0.968, "Al218": 1.811, "Al200": 2.007}, "bond_angles_degrees": [99, 107, 123], "iao_charge": -0.74, "O 1s shift, eV": {"HSE06": 1.95, "r²SCAN": 1.93, "PBEsol": 1.79}, "parts_of_PBEsol's_shift_eV": {"initial_state": 1.54, "final_state": 0.25}, "change_eV": {"HSE06": 2.59, "r²SCAN": 2.56, "PBEsol": 2.4}, "parts_of_PBEsol's_change_eV": {"initial_state": 2.16, "final_state": 0.24}}, {"atom": "Al178", "which": "3.2 Å from the defect's centre", "place": "4.8 Å into the amorphous Al₂O₃ from interface 1", "bonds_angstrom": {"O197": 1.759, "O170": 1.776, "O281": 1.834, "O207": 1.843}, "iao_charge": 1.37, "Al 2p shift, eV": {"HSE06": 0.71, "r²SCAN": 0.68, "PBEsol": 0.66}, "parts_of_PBEsol's_shift_eV": {"initial_state": 0.63, "final_state": 0.03}, "change_eV": {"HSE06": 0.31, "r²SCAN": 0.31, "PBEsol": 0.29}, "parts_of_PBEsol's_change_eV": {"initial_state": 0.3, "final_state": -0.01}}, {"atom": "Al218", "which": "2.3 Å from the defect's centre", "place": "4.7 Å into the amorphous Al₂O₃ from interface 1", "bonds_angstrom": {"O207": 1.759, "O274": 1.759, "O175": 1.784, "O278": 1.811}, "iao_charge": 1.37, "Al 2p shift, eV": {"HSE06": 0.69, "r²SCAN": 0.67, "PBEsol": 0.65}, "parts_of_PBEsol's_shift_eV": {"initial_state": 0.58, "final_state": 0.07}, "change_eV": {"HSE06": 0.94, "r²SCAN": 0.93, "PBEsol": 0.87}, "parts_of_PBEsol's_change_eV": {"initial_state": 0.87, "final_state": 0.0}}], "near_atoms_angstrom": {"H286": [0.0, 0.0, 0.0], "O278": [0.83, 0.36, 0.34], "Al218": [0.82, 0.11, 2.13], "Al200": [2.11, -0.6, -0.88], "O157": [0.68, -1.49, -1.75], "O207": [-0.65, -0.84, 2.2], "O158": [-0.67, 1.85, -1.58], "O197": [-2.44, 0.6, 0.59], "Al228": [0.97, 2.35, -0.91], "O177": [1.87, -2.12, 0.39], "O162": [2.05, 1.05, -1.73], "O206": [-0.77, -2.82, 0.1], "Al230": [-2.08, 2.11, -0.36], "Al214": [0.84, -2.95, -0.74], "Al178": [-2.25, 0.08, 2.26], "Al174": [-0.81, -2.58, 1.87], "O212": [-0.52, 3.21, 0.51]}, "PBEsol's initial-state changes of the near atoms' lines, with no hole, eV": {"O278 1s": 2.16, "Al218 2p": 0.87, "Al200 2p": 0.7, "O157 1s": 0.53, "O207 1s": 0.46, "O158 1s": 0.34, "O197 1s": 0.43, "Al228 2p": 0.69, "O177 1s": 0.34, "O162 1s": 0.42, "O206 1s": 0.39, "Al230 2p": 0.35, "Al214 2p": 0.5, "Al178 2p": 0.3, "Al174 2p": 0.3, "O212 1s": 0.49}}, {"charge": "−1", "net_spin_moment_mu_B": 0, "Fermi levels at which our DFT code's HSE06 has it lowest of the charges that stayed at the defect, in eV over the valence edge of GaN where that layer comes nearest, in a gap of 3.21 eV": [2.78, 3.21], "place": "3.3 Å into the amorphous Al₂O₃ from interface 1", "new_bonds_angstrom": {"Al178–H286": 1.61, "Al194–O281": 1.94, "Al276–H286": 1.68}, "broken_bonds_angstrom": {"Al178–O281": 3.19, "Al220–O282": 2.42, "O267–Al275": 2.44}, "atoms_with_a_hole": [{"atom": "O278", "which": "4.3 Å from the defect's centre", "place": "2.9 Å into the amorphous Al₂O₃ from interface 1", "bonds_angstrom": {"Al218": 1.727, "Al228": 1.795, "Al200": 1.903}, "bond_angles_degrees": [96, 126, 133], "iao_charge": -0.91, "O 1s shift, eV": {"HSE06": -0.73, "r²SCAN": -0.72, "PBEsol": -0.7}, "parts_of_PBEsol's_shift_eV": {"initial_state": -0.69, "final_state": -0.01}, "change_eV": {"HSE06": -0.09, "r²SCAN": -0.08, "PBEsol": -0.08}, "parts_of_PBEsol's_change_eV": {"initial_state": -0.07, "final_state": -0.01}, "size_check_eV": 0.05}, {"atom": "Al178", "which": "bonded to the added H", "place": "4.3 Å into the amorphous Al₂O₃ from interface 1", "bonds_angstrom": {"H286": 1.609, "O197": 1.713, "O170": 1.771, "O207": 1.803}, "iao_charge": 1.31, "Al 2p shift, eV": {"HSE06": -0.16, "r²SCAN": -0.19, "PBEsol": -0.16}, "parts_of_PBEsol's_shift_eV": {"initial_state": -0.04, "final_state": -0.12}, "change_eV": {"HSE06": -0.56, "r²SCAN": -0.56, "PBEsol": -0.53}, "parts_of_PBEsol's_change_eV": {"initial_state": -0.38, "final_state": -0.15}, "size_check_eV": -0.05}, {"atom": "Al218", "which": "4.1 Å from the defect's centre", "place": "4.6 Å into the amorphous Al₂O₃ from interface 1", "bonds_angstrom": {"O278": 1.727, "O274": 1.782, "O207": 1.803, "O175": 1.823}, "iao_charge": 1.36, "Al 2p shift, eV": {"HSE06": -0.19, "r²SCAN": -0.19, "PBEsol": -0.16}, "parts_of_PBEsol's_shift_eV": {"initial_state": -0.23, "final_state": 0.07}, "change_eV": {"HSE06": 0.06, "r²SCAN": 0.06, "PBEsol": 0.06}, "parts_of_PBEsol's_change_eV": {"initial_state": 0.06, "final_state": 0.0}, "size_check_eV": -0.04}], "near_atoms_angstrom": {"H286": [0.0, 0.0, 0.0], "Al178": [0.35, 1.25, 0.95], "Al276": [0.38, -0.89, -1.37], "O217": [0.4, -1.33, 1.87], "O234": [-0.74, -2.2, -0.57], "O154": [-0.22, 0.54, -2.33], "O197": [0.23, 2.37, -0.34], "O206": [2.01, -1.28, -0.56], "O267": [-2.43, 0.15, -0.29], "Al174": [1.96, -1.06, 1.21], "O207": [2.01, 0.75, 1.46], "O170": [-1.12, 1.38, 1.93], "Al275": [-1.3, 1.95, -1.5], "Al209": [-0.6, -2.52, 1.2], "Al262": [-2.37, 0.1, 1.63], "O233": [-2.16, -1.67, 1.51], "Al189": [-2.6, -1.71, -0.47], "Al218": [3.54, 1.67, 1.24], "O278": [3.76, 1.94, -0.45]}, "PBEsol's initial-state changes of the near atoms' lines, with no hole, eV": {"Al178 2p": -0.38, "Al276 2p": -0.38, "O217 1s": -0.57, "O234 1s": -0.32, "O154 1s": -0.35, "O197 1s": -0.28, "O206 1s": -0.39, "O267 1s": -0.52, "Al174 2p": -0.15, "O207 1s": 0.24, "O170 1s": 0.11, "Al275 2p": -0.2, "Al209 2p": -0.39, "Al262 2p": -0.15, "O233 1s": -0.37, "Al189 2p": -0.31}}], "agreement_of_the_functionals_on_the_changes": {"margin": 0.1, "all methods": {"on_each_atom's_sign": {"agree": 4, "disagree": 0, "too_close_to_tell": 2}, "on_each_pair's_order": {"agree": 15, "disagree": 0}}, "r²SCAN against HSE06": {"on_each_atom's_sign": {"agree": 4, "disagree": 0, "too_close_to_tell": 2}, "on_each_pair's_order": {"agree": 15, "disagree": 0}, "mean_difference": -0.005, "mean_absolute_difference_as_percent_of_the_mean_size": 1.1, "mean_absolute_difference_in_changes_between_atoms_as_percent_of_their_mean_size": 1.2}, "PBEsol against HSE06": {"on_each_atom's_sign": {"agree": 4, "disagree": 0, "too_close_to_tell": 2}, "on_each_pair's_order": {"agree": 15, "disagree": 0}, "mean_difference": -0.04, "mean_absolute_difference_as_percent_of_the_mean_size": 7.0, "mean_absolute_difference_in_changes_between_atoms_as_percent_of_their_mean_size": 7.1}}, "median minutes for one hole on 32 CPUs, with each functional starting from the last one's orbitals": {"PBEsol": 5.5, "r²SCAN": 4.8, "HSE06": 47.5}, "run_times": ["single points of the ground state in VASP, in PBEsol, then r²SCAN, then HSE06, 3 runs (285 to 286 atoms): 3,590 to 4,582 s each on 32 vCPUs (AMD EPYC, Intel Xeon).", "single points with a core hole in VASP, in PBEsol, then r²SCAN, then HSE06, 14 runs (285 to 286 atoms): 2,356 to 4,408 s each on 32 vCPUs (AMD EPYC, Intel Xeon)."]}